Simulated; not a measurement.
{"formula": "ScIrPtGa", "space_group": "Pmmm", "property": "orbital make-up of the electronic states", "method": {"name": "r²SCAN, with Löwdin's projections of the states", "program": "our DFT code", "known_error": "In our tests on 61 crystals, our DFT code and VASP agreed within 0.05 eV on a centre and 1 point on a share nine times in ten, but another choice of orbitals often changes a share by 10 to 60% of itself, and typically moves a centre by 0.1 eV, or by 0.3 for an early metal's d and 0.7 for a metal's p."}, "notes": ["Our DFT code projects the states on free atoms' orbitals, made orthogonal by Löwdin's method, and our own script averages over energy, so counts and shares are approximate.", "A shell's centre is the mean energy of the middle 80% of its filled states, over all its element's atoms, and its marks are the means around their 10% and 90% points. Its count includes its share of the bonds, so a formally empty shell has one too.", "Energies are from the Fermi level, and states are counted down to −12 eV, or −17 for Sc 3d, Ga 4s and Ga 4p. A shell may have gaps between its marks, so its centre is a mean and needn't be a level. Weight in a distant band can pull a mark far out, and the centre too.", "Densities of states are of both spins, and are converged to about 5%, except beside narrow peaks and in dips. Those at the Fermi level are averaged over about 0.1 eV, so beside a steep edge they take in its tail.", "The rest of the states lies in shells that aren't named, such as most elements' outer s, or in no orbital, as between the atoms. Most metals' empty p shells aren't projected on, so their neighbours' counts and shares take in part of that weight.", "The d shell of Sc is wide enough to take in part of the neighbours' states, so its weight in the filled states and at the Fermi level can be too high.", "These states are calculated without spin–orbit coupling, which would split Ir 5d and Pt 5d."], "values": {"filled_shells": {"Sc 3d": {"electrons_per_atom": 1.9, "centre_eV": -3.58, "lower_mark_eV": -6.5, "upper_mark_eV": -0.9}, "Ir 5d": {"electrons_per_atom": 8.1, "centre_eV": -3.09, "lower_mark_eV": -5.3, "upper_mark_eV": -1.5}, "Pt 5d": {"electrons_per_atom": 8.9, "centre_eV": -4.21, "lower_mark_eV": -5.7, "upper_mark_eV": -2.2}, "Ga 4s": {"electrons_per_atom": 1.2, "centre_eV": -7.68, "lower_mark_eV": -9.6, "upper_mark_eV": -2.0}, "Ga 4p": {"electrons_per_atom": 2.3, "centre_eV": -4.3, "lower_mark_eV": -7.1, "upper_mark_eV": -1.3}}, "states_at_the_fermi_level_per_eV_per_atom": 0.4, "mean_states_per_eV_per_atom_in_ranges_from_the_fermi_level": {"−1.5 to 0 eV": 0.33, "−0.3 to 0 eV": 0.38, "0 to 0.3 eV": 0.35, "0 to 1.5 eV": 0.53}, "shares_at_the_fermi_level_percent": {"Sc 3d": 25, "Ir 5d": 21, "Ga 4p": 11, "Ga 4s": 9, "Pt 5d": 9, "the rest": 25}, "states_at_the_fermi_level_per_eV_per_atom_of_its_element": {"Sc 3d": 0.4, "Ir 5d": 0.33, "Pt 5d": 0.15, "Ga 4s": 0.15, "Ga 4p": 0.17}}, "structure": {"cell": {"a": 3.613, "b": 4.128, "c": 4.155}, "sites": [["Sc", "1a", 0, 0, 0], ["Ir", "1f", 0.5, 0.5, 0], ["Pt", "1d", 0.5, 0, 0.5], ["Ga", "1g", 0, 0.5, 0.5]], "relaxed_in": "r²SCAN", "starting_structure": "a calculated one from the Alexandria database"}, "ground_state": {"method": "r²SCAN", "program": "our DFT code", "energy_above_hull_meV_per_atom": 61, "magnetic_order": "none"}, "notes_on_the_results": {"notes": ["Within 1.5 eV of the Fermi level the density of states, per eV and atom and averaged over about 0.1 eV, is highest (0.78) at the upper end of that range. Within 1.5 eV of the Fermi level it is lowest (0.21) at −0.95 eV."]}, "run_times": {"this_property": ["Our DFT code, r²SCAN single point with density of states (4 atoms, 810 k-points, 4,608-point k-mesh for the density of states): 39 s on 4 vCPUs (AMD EPYC)."]}}